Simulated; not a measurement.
{"formula": "Ca2Ga2O5", "space_group": "Ima2", "property": "second-order optical susceptibility", "method": {"name": "r²SCAN perturbation theory to third order, for the electrons at low frequency with the ions held", "program": "The DFT code, with our own scripts for the figures over directions", "known_error": "In our tests on 17 crystals with gaps over 1.5 eV in r²SCAN, a main entry was typically 15% from the one measured with infrared light and at worst 3 times it, in NaNO₂, and small entries were far rougher."}, "notes": ["The response has local fields but no excitons, and keeps r²SCAN's own gap, which is about 3.0 eV on its k-mesh, though a mesh can miss the band edges.", "d is half of χ⁽²⁾, in Voigt's notation with x, y and z along a, b and c. Symmetry, and Kleinman's at low frequency, gives the entries that aren't listed, and all change sign in the inverted crystal.", "A powder's d is Kurtz and Perry's root mean square over orientations, which ignores phase matching. The largest d is a size, without its sign.", "The remaining notes are on the crystal's structure and ground state.", "The gap in r²SCAN is typically 20 to 30% too narrow, by our tests."], "values": {"powder_d_pm_per_V": 0.9, "largest_d_with_pump_and_harmonic_polarised_alike_pm_per_V": 1.27, "light_polarised_for_that_d": "at θ = 59° from z and φ = 0° from x", "d_pm_per_V": {"d31": -1.22, "d33": 0.82, "d32": -0.61}, "refractive_indices_for_light_polarised": {"along a": 1.918, "along b": 1.896, "along c": 1.892}, "miller_ratio_pm_per_V": 0.05}, "structure": {"cell": {"a": 14.581, "b": 5.57, "c": 5.351}, "sites": [["Ca", "8c", 0.1071, 0.0276, 0], ["Ga", "4a", 0, 0, 0.4884], ["Ga", "4b", 0.25, 0.5706, 0.0354], ["O", "4b", 0.25, 0.6238, 0.3855], ["O", "8c", 0.0142, 0.7458, 0.2401], ["O", "8c", 0.1411, 0.0702, 0.4581]], "relaxed_in": "r²SCAN", "starting_structure": "a calculated one from the Materials Project"}, "ground_state": {"method": "r²SCAN", "program": "dft", "energy_above_hull_meV_per_atom": 9, "magnetic_order": "none"}, "notes_on_the_results": {"notes": ["Miller's ratio is the powder's d over the cube of the mean linear susceptibility. The run bounds its own numerical error at 0.05 pm/V in an entry of d."]}, "run_times": {"this_property": ["r²SCAN DFPT Raman tensors and χ⁽²⁾ with their ground state (18 atoms, 3×3×3 k-mesh, 6×6×6 k-mesh for the field's response in a reduced basis): 34 min on 16 vCPUs (AMD EPYC)."]}}